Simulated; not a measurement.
{"formula": "La2Rh3GaGe4", "space_group": "P-4m2", "property": "optical response and colour of a metal", "method": {"name": "r²SCAN", "program": "dft", "known_error": "In our tests on 21 metals, its reflectance near 633 nm missed the measured one by 4 percentage points in the median, but by 19 to 28 in copper, TiN and AuAl₂, and in an earlier test by 38 in VN."}, "notes": ["The spectrum is that of independent particles, without local fields or spin–orbit coupling. The free electrons' damping isn't calculated, but taken as 0.1 eV. The transitions between bands are smeared by 0.1 eV, and their lifetimes, which would smooth peaks and dips, are left out.", "A reflectance is a flat surface's at normal incidence, and the colour is that of its mirror reflection in daylight. They and ε are means over polarisations. The film is free-standing and has that mean ε, and the sunlight is AM1.5G. The sphere is far smaller than the wavelength, and a value for a range is a mean over photon energy.", "r²SCAN misplaces the f levels of La, so the transitions from or to them are unreliable.", "The lowest plasmon is taken as the first energy at which ε₁ rises through zero with an ε₂ under 2, or under 5 if that zero is sharp. The strongest peak of energy loss can lie far higher. Over 8 eV ε₁ often grazes zero, so the plasmon can be many eV wide, and another zero could have counted. Its energy hasn't been tested against measurement."], "structure": {"cell": {"a": 4.31, "c": 10.23}, "sites": [["La", "2g", 0, 0.5, 0.2563], ["Rh", "1a", 0, 0, 0], ["Rh", "2g", 0, 0.5, 0.6199], ["Ga", "1b", 0.5, 0.5, 0], ["Ge", "1c", 0.5, 0.5, 0.5], ["Ge", "1d", 0, 0, 0.5], ["Ge", "2g", 0, 0.5, 0.8594]], "relaxed_in": "r²SCAN", "starting_structure": "a calculated one from the Alexandria database"}, "values": {"unscreened_plasma_energy_of_free_electrons_eV": 4.18, "least_unscreened_plasma_energy_over_polarisations_eV": 2.5, "polarisation_of_plasmon_and_onset": "across c", "lowest_plasmon_eV": 15.22, "interband_onset_eV": null, "reflectance_percent": {"450 nm": 44, "550 nm": 46, "633 nm": 51, "650 nm": 53}, "permittivity_at_633_nm": {"ε1": -2.3, "ε2": 13}, "interband_ε2": {"0.5 eV": 62, "0.75 eV": 37, "1 eV": 31, "1.25 eV": 29, "1.5 eV": 20, "2 eV": 13, "3 eV": 11, "5 eV": 8.3}, "plasmonic_quality_−ε1/ε2_at_633_nm": 0.17, "colour_CIELAB": {"L*": 74, "a*": 3, "b*": 3, "C*": 4}, "sunlight_absorbed_by_an_opaque_piece_percent": 43, "daylight_through_a_10_nm_film_percent": 33, "width_of_hyperbolic_range_eV": 0.0, "absorption_of_a_small_sphere_in_water_um2_per_um3": {"400 to 700 nm": 19, "700 to 1350 nm": 6.1}, "mean_interband_ε2_from_800_to_2500_nm": 33}, "ground_state": {"method": "r²SCAN", "program": "dft", "energy_above_hull_meV_per_atom": 57, "magnetic_order": "none"}, "notes_on_the_results": {"notes": ["The free electrons' plasma energy is 4.18 eV (4.8 across c and 2.5 along c). The plasmon is given for light polarised across c, where the crystal conducts best. That polarisation's ε₁ first rises through zero at 2.32 eV, but with an ε₂ of 12 that is too damped to count as a plasmon. The lowest zero that is sharp, or has little loss, is the plasmon at 15.22 eV.", "For light polarised across c, the ε₂ of the transitions between bands is already over 1 at 0.3 eV, the lowest energy that is looked at, so no onset is given. A clear window, in which it stays under 1 just above the plasmon, is looked for only where the plasmon lies under 5 eV.", "At 633 nm, depending on the polarisation, it reflects 52% across c and 48% along c, a contrast of 4 points.", "The absorption of a small sphere of it in water has no strong, clear peak between 0.5 and 5 eV, but rises to 54 μm² per μm³ by 5 eV. The sphere's plasmon needs ε₁ near −3.5 and a small ε₂.", "From 4.39 eV to 5.06 eV, ε₁ is negative for one polarisation and positive for another, and that is the widest of several such stretches. But to count as hyperbolic it has to be larger in size than ε₂ in both, and no such range is 0.05 eV wide. Within that stretch it comes nearest at 4.61 eV, where ε is 0.92 + 9.8i across c and −1.0 + 10i along c."]}, "run_times": {"this_property": ["r²SCAN single point with independent-particle optics (10 atoms, 294 k-points, 147-point k-mesh for the optics, 169 bands, k·p interpolation between the k-points): 1.8 min on 4 vCPUs (AMD EPYC)."]}}